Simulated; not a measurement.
{"formula": "Ti3ReRh2", "space_group": "P4/mmm", "property": "orbital make-up of the electronic states", "method": {"name": "r²SCAN, with Löwdin's projections of the states", "program": "our DFT code", "known_error": "In our tests on 61 crystals, our DFT code and VASP agreed within 0.05 eV on a centre and 1 point on a share nine times in ten, but another choice of orbitals often changes a share by 10 to 60% of itself, and typically moves a centre by 0.1 eV, or by 0.3 for an early metal's d and 0.7 for a metal's p."}, "notes": ["Our DFT code projects the states on free atoms' orbitals, made orthogonal by Löwdin's method, and our own script averages over energy, so counts and shares are approximate.", "A shell's centre is the mean energy of the middle 80% of its filled states, over all its element's atoms, and its marks are the means around their 10% and 90% points. Its count includes its share of the bonds, so a formally empty shell has one too.", "Energies are from the Fermi level, and states are counted down to −12 eV, or −17 for Ti 3d. A shell may have gaps between its marks, so its centre is a mean and needn't be a level. Weight in a distant band can pull a mark far out, and the centre too.", "Densities of states are of both spins, and are converged to about 5%, except beside narrow peaks and in dips. Those at the Fermi level are averaged over about 0.1 eV, so beside a steep edge they take in its tail.", "The rest of the states lies in shells that aren't named, such as most elements' outer s, or in no orbital, as between the atoms. Most metals' empty p shells aren't projected on, so their neighbours' counts and shares take in part of that weight.", "These states are calculated without spin–orbit coupling, which would split Re 5d."], "values": {"filled_shells": {"Ti 3d": {"electrons_per_atom": 2.8, "centre_eV": -2.72, "lower_mark_eV": -4.8, "upper_mark_eV": -0.7}, "Re 5d": {"electrons_per_atom": 6.1, "centre_eV": -2.63, "lower_mark_eV": -4.5, "upper_mark_eV": -1.1}, "Rh 4d": {"electrons_per_atom": 8.3, "centre_eV": -3.58, "lower_mark_eV": -5.0, "upper_mark_eV": -1.9}}, "states_at_the_fermi_level_per_eV_per_atom": 0.58, "mean_states_per_eV_per_atom_in_ranges_from_the_fermi_level": {"−1.5 to 0 eV": 0.57, "−0.3 to 0 eV": 0.47, "0 to 0.3 eV": 0.81, "0 to 1.5 eV": 1.31}, "shares_at_the_fermi_level_percent": {"Ti 3d": 53, "Rh 4d": 30, "Re 5d": 3, "the rest": 13}, "states_at_the_fermi_level_per_eV_per_atom_of_its_element": {"Ti 3d": 0.62, "Re 5d": 0.12, "Rh 4d": 0.53}}, "structure": {"cell": {"a": 3.112, "c": 9.176}, "sites": [["Ti", "1a", 0, 0, 0], ["Ti", "2g", 0, 0, 0.3381], ["Re", "1d", 0.5, 0.5, 0.5], ["Rh", "2h", 0.5, 0.5, 0.1618]], "relaxed_in": "r²SCAN", "starting_structure": "a calculated one from the Alexandria database"}, "ground_state": {"method": "r²SCAN", "program": "our DFT code", "energy_above_hull_meV_per_atom": 6, "magnetic_order": "none"}, "notes_on_the_results": {"notes": ["Within 1.5 eV of the Fermi level the density of states, per eV and atom and averaged over about 0.1 eV, is highest (1.70) at +1.05 eV. Within 1.5 eV of the Fermi level it is lowest (0.27) at −0.50 eV."]}, "run_times": {"this_property": ["Our DFT code, r²SCAN single point with density of states (6 atoms, 484 k-points, 3,087-point k-mesh for the density of states): 38 s on 4 vCPUs (Intel Xeon)."]}}